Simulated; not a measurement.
{"formula": "BN", "space_group": "P6_3/mmc", "property": "a dopant's or impurity's charge states, levels and formation energy", "of": {"defect": "C on N's site"}, "series": ["Guests on N's site in BN (P6_3/mmc)", "C on N's site in different crystals"], "results": {"r²SCAN+rVV10": {"method": {"name": "r²SCAN+rVV10 supercell at one k-point, searched from several starting structures in PBEsol, corrected for its size, and set against HSE06's band edges, with the energies of the states that are stable or nearly so from a larger supercell of 200 atoms", "program": "VASP 6.6.1 for the supercells and the alignment of the band edges, and our DFT code for the host's permittivities, gap in HSE06 and competing phases, with our own scripts for the search, the relaxations and the size correction", "known_error": "As it's run here, 23 levels of single acceptors were 0.20 eV from measured ones on average, or 48% of their mean depth, and mostly too deep. It gave no value for 1 more, which may be the harder ones. The tests of the method as it's run here weren't blind: the calculation, and our rules for which values count, were refined after results on those cases had been seen, though nothing was fitted to them. With earlier builds and no larger supercell, a blind test missed our pass mark on 15 acceptors, whose depths were 0.20 eV from measured ones on average (75% of the mean depth), and mostly too large. Formation energies were checked only for 8 interstitial 3d metals in Si, and were 0.43 eV (16%) from measured ones on average, and mostly too low.", "formation_energies": "They are VASP's, all lowered by 0.12 eV, which is our DFT code's difference from it on single points at a charge of −1, each with its own elements. That is because VASP's PAW files here are lighter."}, "values": {"host_band_gap_in_HSE06_eV": 5.51, "stable_charges": [0, -1], "further_charges_may_be_stable": true, "transition_levels": [{"charges": "0/-1", "above_valence_band_eV": 2.56, "below_conduction_band_eV": 2.96}], "formation_energy_with_fermi_level_at_valence_band_top_eV": {"0": 1.77, "-1": 4.33}, "formation_energy_with_fermi_level_in_mid_gap_eV": 1.57, "growth_for_these_energies": {"favours_the_defect": "most", "chemical_potentials_from_elements_at_0_K_eV": {"C": 0.0, "N": -2.64}, "in_equilibrium_with": ["elemental C", "solid B₄C from the Materials Project"]}, "unpaired_electrons": {"0": 1, "-1": 0}, "capture_of_a_carrier": {"charge_before": 0, "captures": "electron", "zero_phonon_line_eV": 2.96, "relaxation_energy_eV": 0.35, "mean_phonon_energy_meV": 163, "huang_rhys_factor": 2.1, "classical_barrier_to_nonradiative_capture_eV": 4.86, "emission_peak_if_radiative_eV": 2.61, "emission_width_at_300_K_eV": 0.56}}, "bader_charges": {"method": "Bader's partition of r²SCAN+rVV10's density in our DFT code, on VASP's structures and spins, in units of e. They are usually much smaller than formal charges.", "by_the_cell's_charge": {"+1": {"guest": -2.0, "atom_that_it_replaces": -2.31, "nearest_neighbours": [{"element": "B", "count": 3, "mean_charge": 2.24, "in_the_perfect_crystal": 2.31}]}, "0": {"guest": -2.21, "atom_that_it_replaces": -2.31, "nearest_neighbours": [{"element": "B", "count": 3, "mean_charge": 2.23, "in_the_perfect_crystal": 2.31}]}, "−1": {"guest": -2.67, "atom_that_it_replaces": -2.31, "nearest_neighbours": [{"element": "B", "count": 3, "mean_charge": 2.2, "in_the_perfect_crystal": 2.31}]}}}, "second_code": {"method": "Our DFT code repeated the stable states in r²SCAN+rVV10 as single points on VASP's structures and spins, with its own PAW files and its own energies of the elements. It then searched each for a lower electronic state, with the spin free and the atoms held. The structures, the band edges, any change in a larger supercell and any hydrogen-like estimate are taken from the first calculation, so those aren't checked.", "levels_above_valence_band": {"(0/−1)": {"VASP_eV": 2.56, "dft_eV": 2.52, "difference_as_percent_of_the_gap": -0.6}}, "formation_energy_from_the_elements_in_mid_gap": {"VASP_eV": 4.34, "dft_eV": 4.22, "difference_as_percent": -2.9}, "search_by_charge": {"+1": "It found no state more than 0.05 eV lower.", "0": "It found no state more than 0.05 eV lower.", "−1": "It found no state more than 0.05 eV lower."}}, "g0w0": {"method": "Our DFT code ran G₀W₀ from r²SCAN, without spin–orbit coupling, on the host's own cell, with a k-mesh of 6×6×2, and on the defect's closed shells, with the supercell's 96 sites and one k-point. A closed shell's quasiparticle gives the level with the atoms held, and our own code corrects that for the cell's size, taking its charge as a point. VASP's energy of the relaxation that follows is added where an electron leaves, and subtracted where one arrives. A level that takes several electrons at once is the mean of its steps. These levels weren't converged in the cell's size or checked against measurements, and a d or f level can depend strongly on the functional from which G₀W₀ starts.", "host's_gap_eV": 6.34, "levels": {"(0/−1)": {"r²SCAN+rVV10's_level_as_percent_of_HSE06's_gap": 46, "G₀W₀'s_level_above_its_valence_band_eV": 2.9, "as_percent_of_its_gap": 46, "steps": [{"from_charge": -1, "to_charge": 0, "G₀W₀'s_level_with_the_atoms_held_eV": 2.52, "r²SCAN+rVV10's_relaxation_energy_eV": 0.34, "change_in_a_larger_supercell_eV": 0.05}]}}}}, "HSE06": {"method": {"name": "HSE06 supercell at one k-point, with the atoms relaxed from where r²SCAN+rVV10 left them after a search in PBEsol, and corrected for its size, with r²SCAN+rVV10's changes of energy in a larger supercell of 200 atoms", "program": "Our DFT code, after the semilocal runs in VASP 6.6.1, with our own scripts for the search, the relaxations and the size correction", "known_error": "As it's run here, 22 levels of single acceptors were 0.12 eV from measured ones on average, or 29% of their mean depth. It gave no value for 2 more, which may be the harder ones. The tests of the method as it's run here weren't blind: the calculation, and our rules for which values count, were refined after results on those cases had been seen, though nothing was fitted to them."}, "values": {"host_band_gap_eV": 5.51, "stable_charges": [1, 0, -1], "transition_levels": [{"charges": "+1/0", "above_valence_band_eV": 0.11, "below_conduction_band_eV": 5.4}, {"charges": "0/-1", "above_valence_band_eV": 2.48, "below_conduction_band_eV": 3.03}], "capture_of_a_carrier": {"charge_before": 0, "captures": "electron", "zero_phonon_line_eV": 3.03, "relaxation_energy_eV": 0.42, "mean_phonon_energy_meV": 164, "huang_rhys_factor": 2.6, "classical_barrier_to_nonradiative_capture_eV": 4.01, "emission_peak_if_radiative_eV": 2.61, "emission_width_at_300_K_eV": 0.62}}}, "DD-RSH-CAM": {"method": {"name": "DD-RSH-CAM supercell at one k-point, with the atoms relaxed from where r²SCAN+rVV10 left them after a search in PBEsol, and corrected for its size, with r²SCAN+rVV10's changes of energy in a larger supercell of 200 atoms", "program": "Our DFT code, after the semilocal runs in VASP 6.6.1, with our own scripts for the search, the relaxations and the size correction", "known_error": "As it's run here, 20 levels of single acceptors were 0.53 eV from measured ones on average, or 122% of their mean depth, and mostly too deep. We count that as a miss. It gave no value for 4 more, which may be the harder ones. The tests of the method as it's run here weren't blind: the calculation, and our rules for which values count, were refined after results on those cases had been seen, though nothing was fitted to them."}, "values": {"host_band_gap_eV": 6.73, "stable_charges": [1, 0, -1], "transition_levels": [{"charges": "+1/0", "above_valence_band_eV": 0.62, "below_conduction_band_eV": 6.11}, {"charges": "0/-1", "above_valence_band_eV": 3.24, "below_conduction_band_eV": 3.49}], "capture_of_a_carrier": {"charge_before": 0, "captures": "electron", "zero_phonon_line_eV": 3.49, "relaxation_energy_eV": 0.47, "mean_phonon_energy_meV": 164, "huang_rhys_factor": 2.9, "classical_barrier_to_nonradiative_capture_eV": 4.81, "emission_peak_if_radiative_eV": 3.01, "emission_width_at_300_K_eV": 0.66}}}}, "agreement": "The functionals r²SCAN+rVV10, HSE06 and DD-RSH-CAM agree that this defect can turn negative (an acceptor level), but not on whether it can also turn positive (a donor level): in r²SCAN+rVV10 it is stable at a charge of 0 and −1; in HSE06 and DD-RSH-CAM at +1, 0 and −1. A level counts here however deep it is, and needn't dope the crystal. In r²SCAN+rVV10 a state at a disputed charge isn't counted, so that difference may not be real. Further charges may be stable in r²SCAN+rVV10. Of the levels that can be compared, (+1/0) differs most: HSE06 and DD-RSH-CAM put it 2% and 9% of the way up their gaps, and differ by 7% of the gap. These results aren't independent: the hybrids start from r²SCAN+rVV10's structures and spins, or from each other's, and try no other charge, and r²SCAN+rVV10 takes HSE06's band edges.", "formation_energy_from_the_elements_in_mid_gap": {"about": "The guest comes from its element at 0 K, and any atom that it replaces returns to its own, so no compound limits their chemical potentials. The Fermi level is in the middle of HSE06's gap, and each method has its own lowest charge there. The elements have r²SCAN's structures and magnetic orders in each method, but for weak moments and moves worth under 0.05 eV, and any change that r²SCAN found in a larger supercell is added in each. Unless it's noted otherwise, the r²SCAN and rev-vdW-DF2 values are VASP's, shifted by our DFT code's difference from it on single points in r²SCAN. The HSE06 value comes from the same code and supercells as its levels, with no dispersion forces. The rev-vdW-DF2 value comes from single points in VASP on r²SCAN's structures and spins, at each charge within 0.5 eV of the lowest in r²SCAN. HSE06's and rev-vdW-DF2's formation energies haven't been checked against measurements.", "r²SCAN+rVV10": {"program": "VASP, shifted towards our DFT code", "charge": -1, "energy_eV": 4.22}, "HSE06": {"program": "our DFT code", "charge": -1, "energy_eV": 4.09, "by_charge_with_fermi_level_at_valence_band_top_eV": {"+1": 4.26, "0": 4.37, "−1": 6.85}}, "rev-vdW-DF2": {"program": "VASP, shifted towards our DFT code", "charge": -1, "energy_eV": 4.0}, "agreement": {"on_the_sign": "they agree", "spread_eV": 0.22, "spread_as_percent_of_the_mean_size": 5}}, "explaining_quantities": {"about": "These are for the first supercell, and the charges that came out stable, except those whose energy is only an estimate. Each functional relaxes from the last one's structure, and stops once it's predicted to gain under 8 meV more (16 in r²SCAN, after its first step), so distances may be a few hundredths of an Å off its own minimum, or still the last one's. One k-point can split bonds that should be equal, by as much as 6% for a soft centre in a narrow gap, and so a splitting of that size doesn't show a real distortion. A guest's move off its site may be false too. Orbitals are Kohn–Sham ones at the supercell's one k-point, which misses the band edges, and count from that functional's own valence-band top with no correction for the cell's charge, so they aren't transition levels. The nearest atoms needn't all be bonded.", "host_band_edges_on_r²SCAN+rVV10's_structure_with_the_mean_potentials_aligned": {"r²SCAN+rVV10": {"valence_band_top_eV": 0.0, "conduction_band_bottom_eV": 4.76}, "HSE06": {"valence_band_top_eV": -0.55, "conduction_band_bottom_eV": 4.96}}, "host_static_permittivity_in_r²SCAN_principal_values": [3.2, 6.3, 6.3], "r²SCAN+rVV10": {"moments_and_shares": "within VASP's atomic spheres", "nearest_atoms_of_the_replaced_atom_Å": {"B": [1.44, 1.44, 1.44]}, "by_charge": {"+1": {"is_settled": false, "no_atom_moved_in_this_functional": true, "nearest_atoms_Å": {"B": [1.51, 1.52, 1.52]}, "guest_off_its_site_Å": 0.01, "largest_move_of_a_host_atom_Å": 0.08, "the_cell's_moment_μB": 0, "highest_filled_orbital": {"eV": -0.13, "percent_on_the_guest": 2}, "lowest_empty_orbital": {"eV": 0.29, "percent_on_the_guest": 35}}, "0": {"no_atom_moved_in_this_functional": true, "nearest_atoms_Å": {"B": [1.5, 1.5, 1.5]}, "guest_off_its_site_Å": 0.01, "largest_move_of_a_host_atom_Å": 0.06, "the_cell's_moment_μB": 1, "moment_on_the_guest_μB": 0.31, "highest_filled_orbital": {"eV": 0.17, "percent_on_the_guest": 27}, "lowest_empty_orbital": {"eV": 1.58, "percent_on_the_guest": 41}}, "-1": {"no_atom_moved_in_this_functional": true, "nearest_atoms_Å": {"B": [1.46, 1.46, 1.46]}, "guest_off_its_site_Å": 0.01, "largest_move_of_a_host_atom_Å": 0.04, "the_cell's_moment_μB": 0, "highest_filled_orbital": {"eV": 1.65, "percent_on_the_guest": 43}, "lowest_empty_orbital": {"eV": 5.17, "percent_on_the_guest": 0}}}}, "HSE06": {"moments_and_shares": "Hirshfeld's and Voronoi's, in our DFT code", "nearest_atoms_of_the_replaced_atom_Å": {"B": [1.44, 1.44, 1.44]}, "by_charge": {"+1": {"nearest_atoms_Å": {"B": [1.54, 1.54, 1.54]}, "guest_off_its_site_Å": 0.01, "largest_move_of_a_host_atom_Å": 0.1, "the_cell's_moment_μB": 0, "highest_filled_orbital": {"eV": -0.14, "percent_on_the_guest": 1}, "lowest_empty_orbital": {"eV": 0.79, "percent_on_the_guest": 44}}, "0": {"nearest_atoms_Å": {"B": [1.51, 1.51, 1.51]}, "guest_off_its_site_Å": 0.01, "largest_move_of_a_host_atom_Å": 0.07, "the_cell's_moment_μB": 1, "moment_on_the_guest_μB": 0.5, "highest_filled_orbital": {"eV": 0.24, "percent_on_the_guest": 33}, "lowest_empty_orbital": {"eV": 2.46, "percent_on_the_guest": 43}}, "-1": {"no_atom_moved_in_this_functional": true, "nearest_atoms_Å": {"B": [1.46, 1.46, 1.46]}, "guest_off_its_site_Å": 0.01, "largest_move_of_a_host_atom_Å": 0.04, "the_cell's_moment_μB": 0, "highest_filled_orbital": {"eV": 1.79, "percent_on_the_guest": 43}, "lowest_empty_orbital": {"eV": 5.92, "percent_on_the_guest": 0}}}}, "DD-RSH-CAM": {"moments_and_shares": "Hirshfeld's and Voronoi's, in our DFT code", "nearest_atoms_of_the_replaced_atom_Å": {"B": [1.44, 1.44, 1.44]}, "by_charge": {"+1": {"nearest_atoms_Å": {"B": [1.55, 1.55, 1.55]}, "guest_off_its_site_Å": 0.01, "largest_move_of_a_host_atom_Å": 0.11, "the_cell's_moment_μB": 0, "highest_filled_orbital": {"eV": -0.14, "percent_on_the_guest": 1}, "lowest_empty_orbital": {"eV": 1.78, "percent_on_the_guest": 47}}, "0": {"nearest_atoms_Å": {"B": [1.52, 1.52, 1.52]}, "guest_off_its_site_Å": 0.01, "largest_move_of_a_host_atom_Å": 0.08, "the_cell's_moment_μB": 1, "moment_on_the_guest_μB": 0.52, "highest_filled_orbital": {"eV": 0.28, "percent_on_the_guest": 35}, "lowest_empty_orbital": {"eV": 3.75, "percent_on_the_guest": 43}}, "-1": {"no_atom_moved_in_this_functional": true, "nearest_atoms_Å": {"B": [1.46, 1.46, 1.46]}, "guest_off_its_site_Å": 0.01, "largest_move_of_a_host_atom_Å": 0.04, "the_cell's_moment_μB": 0, "highest_filled_orbital": {"eV": 1.99, "percent_on_the_guest": 44}, "lowest_empty_orbital": {"eV": 7.15, "percent_on_the_guest": 0}}}}}, "structure": {"host": {"relaxed_in": "r²SCAN+rVV10", "relaxed_by": "our DFT code", "cell": {"a": 2.501, "c": 6.529}, "sites": [["B", "2c", "1/3", "2/3", 0.25], ["N", "2d", "1/3", "2/3", 0.75]], "starting_structure": "a measured one from the Crystallography Open Database"}, "defect_in_r²SCAN+rVV10": {"supercell_vectors_Å": [[3.751, -6.497, 6.529], [-7.502, 0.0, 6.529], [-5.001, -8.662, 0.0]], "the_16_nearest_atoms_from_the_guest_by_charge_Å": {"+1, not settled": [["B", -1.31, -0.75, 0.0], ["B", 0.0, 1.52, 0.0], ["B", 1.32, -0.76, 0.0], ["N", -1.27, -2.18, 0.0], ["N", 1.26, 2.19, 0.01], ["N", 1.27, -2.19, 0.01], ["N", -2.53, 0.0, 0.01], ["N", -1.26, 2.2, 0.01], ["N", 2.53, -0.01, 0.01], ["B", 0.0, -2.89, 0.01], ["B", 2.5, 1.44, 0.01], ["B", -2.51, 1.45, 0.01], ["B", 0.0, 0.0, -3.22], ["B", 0.0, 0.0, 3.25], ["N", -1.25, -0.72, -3.22], ["N", 1.25, -0.72, -3.22]], "0": [["B", -1.3, -0.75, 0.0], ["B", 0.0, 1.5, 0.0], ["B", 1.3, -0.75, 0.0], ["N", -1.27, -2.19, 0.0], ["N", 1.26, 2.19, 0.0], ["N", -2.53, 0.0, 0.0], ["N", 2.53, -0.01, 0.0], ["N", 1.27, -2.19, 0.0], ["N", -1.26, 2.2, 0.0], ["B", 0.0, -2.89, 0.0], ["B", 2.5, 1.44, 0.01], ["B", -2.5, 1.45, 0.0], ["B", 0.0, 0.0, -3.24], ["B", 0.0, 0.0, 3.26], ["N", 1.25, -0.72, -3.25], ["N", -1.25, -0.72, -3.24]], "-1": [["B", 0.0, 1.46, 0.0], ["B", 1.27, -0.73, 0.0], ["B", -1.27, -0.73, 0.0], ["N", -1.26, -2.19, 0.0], ["N", 1.26, 2.19, 0.01], ["N", 1.27, -2.19, 0.0], ["N", -2.53, 0.0, 0.0], ["N", -1.27, 2.19, 0.0], ["N", 2.53, 0.0, 0.01], ["B", 0.0, -2.88, 0.0], ["B", 2.5, 1.44, 0.01], ["B", -2.5, 1.44, 0.0], ["B", 0.0, 0.0, -3.22], ["B", 0.0, 0.0, 3.25], ["N", 0.0, 1.44, -3.26], ["N", 1.25, -0.72, -3.26]]}}}, "notes": {"on all the methods": ["Charges from +1 to −1 were calculated, in a supercell of 96 atoms whose images lie 9.9 Å apart. There, at one mean-value k-point, away from Γ, VASP relaxed 19 defect structures with PBEsol, and then, with r²SCAN+rVV10, the best at each charge that the defect held. A relaxation stops, often at its first step in the second functional, once it is predicted to gain under 4 meV more in the first or 8 meV in the second (16 after its first step), and that gain is counted. One that runs out of steps may have up to 50 meV left. The size correction (after Kumagai and Oba) uses a static permittivity of 3.2 to 6.3 by axis. Of the structures in PBEsol, 12 began from random distortions, at charges of +1, 0 and −1. Where PBEsol left other forms near the best there, the lowest few were relaxed in r²SCAN+rVV10 too. That stage found no clearly lower state that is counted.", "Each layer's mean position in its plane was held, since in a supercell one defect can make whole layers slide, as it couldn't in a large crystal.", "Only the nearest neighbours are listed, so longer bonds may be left out.", "Every value leaves out spin–orbit coupling, which in r²SCAN+rVV10 hardly changes the host's gap.", "The host was relaxed with its symmetry kept. On a coarser k-mesh that both codes took, VASP's gap with the supercell's PAW files differs from our DFT code's in HSE06 by −0.008 eV (−0.1%), and in DD-RSH-CAM by −0.008 eV (−0.1%).", "DD-RSH-CAM's share of exact exchange comes from the electronic permittivity in r²SCAN, and wasn't made self-consistent. Fitted to the screening in the random-phase approximation on r²SCAN's bands, its inverse range is 1.42 Å⁻¹.", "The search can still miss a lower structure. In 91 settled defects of a random sample, twelve further random starting structures at each charge that they held lowered the least energy at some Fermi level by over 0.1 eV in 11, in r²SCAN's first supercell. The median of those falls was 0.4 eV (17% of the gap), and the largest 1.9 eV. Counting unstable charges too, 27 of 424 states fell by over 0.1 eV. This record's values include no such further random structures.", "To scale any error here, 0.1 eV is 1.8% of this crystal's gap in HSE06. The tests and other runs of ours that the methods' notes cite mostly used earlier builds of the programs."], "on r²SCAN+rVV10": ["Aligned by the mean electrostatic potential, HSE06's valence-band top lies 0.55 eV below r²SCAN+rVV10's, and its conduction-band bottom 0.21 eV above r²SCAN+rVV10's, whose gap is 4.76 eV with the supercell's settings. Unless it is said below, a deep level stays put while those edges move, so its depth changes by that edge's shift.", "With r²SCAN+rVV10, VASP also relaxed the states that are stable or nearly so in a larger supercell, of 200 atoms whose images lie 12.5 Å apart, and corrected them likewise. That changed their energies by −0.05 eV at +1, −0.01 eV at 0 and +0.04 eV at −1. The results include those changes, while the structures and the relaxation that follows a capture are the first cell's. Any other charge takes the change of the nearest one that was repeated. Counting from the valence-band top, the first cell alone gave (+1/0) at 0.35 eV; (0/−1) at 2.50 eV. Not all of that is settled.", "It isn't clear whether one of its orbitals shifts with a band edge from r²SCAN to HSE06, which leaves its donor level (between 5.13 and 5.51 eV below the conduction-band bottom) unsettled.", "At a charge of −1, it has 3 B at 1.46 Å, where N had 3 B at 1.44 Å. At a charge of 0, with one unpaired electron and 57% of the atoms' spin on one C, it has 3 B at 1.50 Å, where N had 3 B at 1.44 Å. At a charge of +1, it has 3 B at 1.52 Å, where N had 3 B at 1.44 Å.", "At a charge of 0 the defect can capture an electron from the conduction-band bottom, which frees 2.96 eV. The atoms then move, by 0.3 amu^½ Å in mass-weighted distance, and give 0.35 eV to phonons, so the emission peaks at 2.61 eV. Of that relaxation, 0.13 eV is the correction for the cell's size, mostly for the ions' polarisation beyond it. The motion and its forces are only those within the cell. By the forces that set off that motion, the phonons' mean energy is 163 meV, and so the Huang–Rhys factor is 2.1. That makes the band 0.56 eV wide at half its height in the cold, and 0.56 eV at 300 K. The two states' parabolas cross 4.9 eV up, which is the classical barrier to capture without light. Any error in HSE06's gap passes into these energies. Stiff modes rule the phonons' mean energy, so the Huang–Rhys factor is a lower bound. In our tests of an earlier version of this method in GaN, emission peaks were 0.15 to 0.9 eV too low, or 4 to 26% of its gap.", "The energy at a charge of +1 turns on whether one of its orbitals shifts with a band edge from r²SCAN to HSE06, so neither that nor its levels are settled. Whether a charge more positive than 0 is stable isn't known, since that turns on an energy that this method can't give.", "These numbers aren't settled, and are only for information. With the Fermi level at the valence-band top, the formation energy came out at 1.39 eV at a charge of +1. Counted from the valence-band top, the runs put the level (+1/0) at 0.38 eV.", "N₂ is taken as no richer than at 1000 K and 1 bar, and all else is at 0 K. With the Fermi level less than 1.19 eV below the conduction-band bottom its energy is below zero, so it would form until it had pushed the Fermi level back.", "HSE06 often makes so wide a gap too narrow, by a few tenths of an eV or, in the widest, by over 2 eV, so levels may lie further from one edge or both than is given, and one just inside the true gap may be missed. The edges' error also passes into the formation energies of charged states, and of those with a shallow or localised carrier.", "The chemical potentials rest on energies at 0 K in r²SCAN+rVV10, by our DFT code, of the elements, the host and any competing phases, each relaxed within its symmetry and searched for lower magnetic states in small cells. Those phases were picked from lists of known and predicted crystals by earlier calculations and learned potentials' estimates, so one may have been missed. Unmeasured cells that seem to be only the host with a little of the guest weren't counted."], "on HSE06": ["Our DFT code then relaxed the perfect cell and three of the defect's structures in HSE06, on the same lattice but without dispersion forces. The perfect cell's atoms hardly moved. The valence-band top is the perfect cell's highest level, moved by HSE06's step from its k-point to the true top, and the gap of 5.5 eV is HSE06's by our DFT code.", "At each structure's end our DFT code searched for a lower electronic state, with the net spin free. The atoms were held in that search, so it can miss a state that is lower only once they have moved. For the states that count it found none more than 0.03 eV lower.", "With r²SCAN+rVV10, VASP also relaxed the states that are stable or nearly so in a larger supercell, of 200 atoms whose images lie 12.5 Å apart, and corrected them likewise. That changed their energies by −0.05 eV at +1, −0.01 eV at 0 and +0.04 eV at −1. HSE06 wasn't run in that cell, and its energies at those charges are given the same changes. Any other charge takes the change of the nearest one that was repeated.", "As the Fermi level rises through the gap, the defect's charge goes from +1 to 0, then −1. (+1/0) lies 0.11 eV above the valence-band top and 5.40 eV below the conduction-band bottom. (0/−1) lies 2.48 eV above the valence-band top and 3.03 eV below the conduction-band bottom.", "Counting from the valence-band top, the study from r²SCAN+rVV10's energies, in the same gap, has (+1/0) at 0.38 eV; (0/−1) at 2.56 eV. Not all of that study's levels are settled.", "At a charge of −1, it has 3 B at 1.46 Å, where N had 3 B at 1.44 Å. At a charge of 0, with one unpaired electron and 50% of the atoms' spin on one C, it has 3 B at 1.51 Å, where N had 3 B at 1.44 Å. At a charge of +1, it has 3 B at 1.54 Å, where N had 3 B at 1.44 Å.", "The defect's own relaxation in HSE06 gained 0.04 eV at +1, 0.01 eV at 0 and 0.00 eV at −1.", "At a charge of 0 the defect can capture an electron from the conduction-band bottom, which frees 3.03 eV. The atoms then move, by 0.3 amu^½ Å in mass-weighted distance, and give 0.42 eV to phonons, so the emission peaks at 2.61 eV. Of that relaxation, 0.13 eV is the correction for the cell's size, mostly for the ions' polarisation beyond it. The motion and its forces are only those within the cell. By the forces that set off that motion, the phonons' mean energy is 164 meV, and so the Huang–Rhys factor is 2.6. That makes the band 0.62 eV wide at half its height in the cold, and 0.62 eV at 300 K. The two states' parabolas cross 4.0 eV up, which is the classical barrier to capture without light. Any error in HSE06's gap passes into these energies. Stiff modes rule the phonons' mean energy, so the Huang–Rhys factor is a lower bound. This hybrid's light, as it's calculated here, wasn't checked against measurement.", "The level (+1/0) lies so near the valence-band top that the charge +1 may not be stable. HSE06 often makes so wide a gap too narrow, by a few tenths of an eV or, in the widest, by over 2 eV, so levels may lie further from one edge or both than is given, and one just inside the true gap may be missed."], "on DD-RSH-CAM": ["Our DFT code then relaxed the perfect cell and three of the defect's structures in DD-RSH-CAM, on the same lattice but without dispersion forces. The perfect cell's atoms hardly moved. The valence-band top is the perfect cell's highest level, moved by DD-RSH-CAM's step from its k-point to the true top, and the gap of 6.7 eV is DD-RSH-CAM's by our DFT code. DD-RSH-CAM's share of exact exchange falls from 100% at short range to 26% at long range, which is the inverse of the crystal's electronic permittivity, and is half way between at 0.3 Å.", "At each structure's end our DFT code searched for a lower electronic state, with the net spin free. The atoms were held in that search, so it can miss a state that is lower only once they have moved. For the states that count it found none more than 0.03 eV lower.", "With r²SCAN+rVV10, VASP also relaxed the states that are stable or nearly so in a larger supercell, of 200 atoms whose images lie 12.5 Å apart, and corrected them likewise. That changed their energies by −0.05 eV at +1, −0.01 eV at 0 and +0.04 eV at −1. DD-RSH-CAM wasn't run in that cell, and its energies at those charges are given the same changes. Any other charge takes the change of the nearest one that was repeated.", "As the Fermi level rises through the gap, the defect's charge goes from +1 to 0, then −1. (+1/0) lies 0.62 eV above the valence-band top and 6.11 eV below the conduction-band bottom. (0/−1) lies 3.24 eV above the valence-band top and 3.49 eV below the conduction-band bottom.", "Counting from the valence-band top, the study from r²SCAN+rVV10's energies, in HSE06's gap of 5.5 eV, has (+1/0) at 0.38 eV; (0/−1) at 2.56 eV. That puts (+1/0) 5.13 eV and (0/−1) 2.96 eV below HSE06's conduction-band bottom. Not all of that study's levels are settled.", "At a charge of −1, it has 3 B at 1.46 Å, where N had 3 B at 1.44 Å. At a charge of 0, with one unpaired electron and 52% of the atoms' spin on one C, it has 3 B at 1.52 Å, where N had 3 B at 1.44 Å. At a charge of +1, it has 3 B at 1.55 Å, where N had 3 B at 1.44 Å.", "The defect's own relaxation in DD-RSH-CAM gained 0.10 eV at +1, 0.02 eV at 0 and 0.00 eV at −1.", "At a charge of 0 the defect can capture an electron from the conduction-band bottom, which frees 3.49 eV. The atoms then move, by 0.4 amu^½ Å in mass-weighted distance, and give 0.47 eV to phonons, so the emission peaks at 3.01 eV. Of that relaxation, 0.14 eV is the correction for the cell's size, mostly for the ions' polarisation beyond it. The motion and its forces are only those within the cell. By the forces that set off that motion, the phonons' mean energy is 164 meV, and so the Huang–Rhys factor is 2.9. That makes the band 0.66 eV wide at half its height in the cold, and 0.66 eV at 300 K. The two states' parabolas cross 4.8 eV up, which is the classical barrier to capture without light. Any error in DD-RSH-CAM's gap passes into these energies. Stiff modes rule the phonons' mean energy, so the Huang–Rhys factor is a lower bound. This hybrid's light, as it's calculated here, wasn't checked against measurement."]}, "run_times": ["HSE06 single point, with a search for lower states, in our DFT code, 2 runs (96 atoms): 84 to 127 s each on 8 vCPUs (AMD EPYC, Intel Xeon).", "HSE06 relaxation, with a search for lower states, in our DFT code (96 atoms): 59 s on 8 vCPUs (AMD EPYC).", "HSE06 band edges of the host in our DFT code (4 atoms): 4 s on 16 vCPUs (AMD EPYC).", "HSE06 relaxation, with a search for lower states, in our DFT code, 3 runs (96 atoms): 15 to 22 s each on one H200.", "DD-RSH-CAM single point, with a search for lower states, in our DFT code, 2 runs (96 atoms): 123 to 214 s each on 8 vCPUs (AMD EPYC, Intel Xeon).", "DD-RSH-CAM relaxation, with a search for lower states, in our DFT code (96 atoms): 92 s on 8 vCPUs (AMD EPYC).", "DD-RSH-CAM band edges of the host in our DFT code (4 atoms): 5 s on 16 vCPUs (AMD EPYC).", "DD-RSH-CAM relaxation, with a search for lower states, in our DFT code, 3 runs (96 atoms): 19 to 22 s each on one H200.", "HSE06 single point of a reference in our DFT code, 2 runs (2 to 4 atoms): 8 to 26 s each on 8 vCPUs (AMD EPYC).", "r²SCAN+rVV10 single point, with a search for lower states, in our DFT code, 4 runs (96 atoms): 48 to 161 s each on 8 vCPUs (AMD EPYC, Intel Xeon).", "r²SCAN+rVV10 single point of a reference in our DFT code, 2 runs (2 to 4 atoms): 3 to 5 s each on 8 vCPUs (AMD EPYC).", "G₀W₀ of the host in our DFT code (4 atoms): 4 s on 32 vCPUs (AMD EPYC).", "G₀W₀ of a doped supercell in our DFT code (96 atoms): 55 s on 16 vCPUs (Intel Xeon)."]}